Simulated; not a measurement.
{"molecule": "ZrCp(OH)2", "what": "The cross section and rate for the ionisation of (cyclopentadienyl)dihydroxozirconium by electrons, with its polarisability, in the gas", "formula": "C5H7O2Zr", "ligands": {"Cp": "cyclopentadienyl", "OH": "hydroxo"}, "about": "Each species is calculated as one molecule in vacuum, in its lowest form found. Molecules are chosen to fill series, and some have never been made.", "series": ["The ions of MCp(OH)2, in the gas", "The ions of Zr(OH)2X, in the gas", "The ions of ZrCpX2, in the gas", "The ions of ZrCp(OH)ₙ, in the gas"], "method": {"structure": "The lowest form found of the neutral, a doublet, from starts that the learned potential OrbMol-v2 proposed. It was relaxed in ωB97X-D3(BJ), in PySCF.", "cross_section": "The binary-encounter-Bethe (BEB) model of Kim and Rudd (Phys. Rev. A 50, 3954), a formula with no fitted constant, on the binding and kinetic energies of Hartree–Fock orbitals from PySCF 2.15.1. Those are in def2-TZVP. The level with the largest share (100%) of the orbital that ωB97X-D3(BJ)'s ion lacks is moved to ωB97M-V's vertical ionisation energy, as is any that lies above that, and the others keep Hartree–Fock's energies, which are often too deep. The rates depend strongly on those levels, so they're rougher than the peak. It's the total over all the ions that a collision gives, but leaves out excitation followed by autoionisation. Orbitals of like energies are listed together. Atoms beyond Ne have that basis uncontracted, and SBKJC core potentials, after Huo and Kim (Chem. Phys. Lett. 319, 576). Ionisation from those cores is left out.", "on_G₀W₀'s_levels": "The same sum, on ωB97X-D3(BJ)'s orbitals in that basis, with their binding energies from PySCF's G₀W₀ (density-fitted, by analytic continuation), and with no level moved. Each estimates a band of the photoelectron spectrum, without spin–orbit coupling, though beyond about 20 eV a real band often breaks up into satellites. Levels that DFT puts deeper than 40 eV only keep DFT's energies, and are marked so. A level's make-up is Löwdin's, in the free atoms' orbitals. Each spin has levels of its own, which only roughly stand for the ion's multiplets.", "dipole_and_polarisability": "ωB97M-V without its VV10 term, in PySCF, with all electrons in x2c-TZVPPall and diffuse functions. The polarisability is the electronic part alone, from the dipole in small static fields."}, "checks_against_measurements": ["On 1 measured peak cross section of a transition metal's compound, BEB on Hartree–Fock's levels is off by 0.30 Å² (2.0%), but that is too few to judge. BEB on G₀W₀'s levels is off by 9.7%.", "The rates, and the cross sections away from the peak, aren't checked.", "On 23 measured first photoelectron bands of transition metals' compounds (mostly closed shells), G₀W₀ is off by a mean of 0.25 eV (2.6%) and at most 0.7 eV, which passes the limit of 5% that was set beforehand. Their deeper levels aren't checked.", "On 16 measured polarisabilities (of hydrides, halides, three metallocenes and OsO4), ωB97M-V is off by a mean of 0.31 Å³ (3.6%), which passes the limit of 6% that was set beforehand, as do its trends. It had no case like this one, so this counts as unchecked."], "vertical_ionisation_energy_eV": {"ωB97M-V": 5.97, "PBE0-D3(BJ)": 6.0, "r²SCAN-D4": 6.02, "B2GP-PLYP-D3(BJ)": 5.96, "CCSD(T)": 6.03}, "Hartree–Fock_orbitals_[binding_eV,kinetic_eV,electrons]": [[7.0, 31.4, 1, "moved to the ionisation energy"], [9.2, 30.4, 3], [9.4, 28.8, 1], [12.6, 57.2, 3], [13.0, 55.6, 3], [13.3, 54.4, 2], [14.5, 34.8, 4], [14.6, 31.0, 2], [15.2, 34.3, 4], [17.6, 54.0, 4], [19.4, 25.9, 2], [20.3, 35.6, 4], [26.3, 41.3, 4], [31.9, 40.1, 2], [33.9, 72.6, 4], [39.2, 41.8, 1], [40.9, 41.1, 3], [41.4, 41.3, 2], [67.8, 27.6, 2], [305.8, 435.9, 10], [558.2, 794.4, 4]], "BEB_cross_section_Å²": {"8 eV": 0.466, "10 eV": 1.12, "12 eV": 2.11, "15 eV": 3.84, "20 eV": 7.54, "30 eV": 13.0, "50 eV": 17.7, "70 eV": 18.9, "100 eV": 18.5, "200 eV": 14.9, "500 eV": 8.91, "1000 eV": 5.44}, "its_peak": {"eV": 77, "Å²": 18.9}, "BEB_rate_coefficient_for_Maxwellian_electrons_m³_per_s": {"kT = 2 eV": {"value": 1.5e-15, "with_the_methods'_highest_and_lowest_ionisation_energies": [1.4e-15, 1.5e-15]}, "kT = 3 eV": {"value": 7e-15, "with_the_methods'_highest_and_lowest_ionisation_energies": [6.9e-15, 7e-15]}, "kT = 5 eV": {"value": 3.2e-14, "with_the_methods'_highest_and_lowest_ionisation_energies": [3.2e-14, 3.2e-14]}, "kT = 10 eV": {"value": 1.4e-13, "with_the_methods'_highest_and_lowest_ionisation_energies": [1.4e-13, 1.4e-13]}}, "on_G₀W₀'s_levels": {"G₀W₀_levels_[binding_eV,kinetic_eV,electrons,make-up]": [[5.9, 30.8, 1, "73% Zr 4d"], [9.0, 33.5, 3, "85% C 2p"], [9.2, 31.1, 1, "86% C 2p"], [11.0, 58.3, 2, "92% O 2p"], [11.3, 56.3, 3, "90% O 2p"], [11.5, 55.4, 1, "86% O 2p"], [11.8, 54.6, 2, "85% O 2p"], [13.2, 37.1, 4, "78% C 2p"], [13.5, 32.4, 4, "78% C 2p"], [13.8, 34.9, 2, "70% C 2p, 27% H 1s"], [16.1, 55.3, 4, "66% O 2p"], [17.6, 26.3, 2, "56% C 2p, 30% H 1s"], [18.1, 36.5, 4, "48% C 2p, 25% C 2s"], [22.6, 42.0, 4, "54% C 2s, 29% C 2p"], [26.9, 40.7, 2, "61% C 2s, 22% C 2p"], [29.2, 74.0, 4, "70% O 2s"], [35.2, 41.3, 1, "99% Zr 4p"], [36.3, 40.4, 4, "93% Zr 4p"], [36.7, 40.9, 1, "90% Zr 4p"], [59.9, 27.7, 2, "96% Zr 4s", "DFT's"], [279.8, 435.4, 10, "99% C 1s", "DFT's"], [522.1, 793.8, 4, "100% O 1s", "DFT's"]], "BEB_cross_section_Å²": {"8 eV": 0.501, "10 eV": 1.23, "12 eV": 2.39, "15 eV": 4.93, "20 eV": 9.38, "30 eV": 15.6, "50 eV": 20.7, "70 eV": 21.8, "100 eV": 21.2, "200 eV": 16.9, "500 eV": 10.0, "1000 eV": 6.09}, "its_peak": {"eV": 74, "Å²": 21.8}, "BEB_rate_coefficient_for_Maxwellian_electrons_m³_per_s": {"kT = 2 eV": 1.7e-15, "kT = 3 eV": 8.3e-15, "kT = 5 eV": 3.9e-14, "kT = 10 eV": 1.7e-13}, "agreement": "Its first level, at 5.90 eV, is 1% below ωB97M-V's vertical ionisation energy. Its peak is 15% above that on Hartree–Fock's levels, and its rate at kT = 3 eV is 19% above theirs."}, "in_ωB97M-V": {"dipole_moment_D": 0.42, "mean_polarisability_Å³": 15.5}, "atoms_in_ωB97X-D3(BJ)_Å": "Zr 0.000 0.000 0.000; C -1.820 0.712 -1.608; C -2.353 0.755 -0.289; C -2.401 -0.580 0.197; C -1.867 -1.438 -0.802; C -1.522 -0.630 -1.923; H -1.644 1.575 -2.252; H -2.704 1.645 0.233; H -2.755 -0.889 1.181; H -1.781 -2.523 -0.744; H -1.073 -0.985 -2.851; O 0.421 -0.346 1.865; H 0.526 -0.543 2.793; O 1.499 0.597 -1.087; H 2.074 0.893 -1.790", "run_times": ["ωB97X-D3(BJ) relaxations of a neutral species, with its vibrations, and its single points in four functionals and with spin–orbit coupling, and its ions at that structure, its Hartree–Fock orbitals and its dipole in small fields, in PySCF (15 atoms): 1,360 s on 8 vCPUs (AMD EPYC).", "ωB97X-D3(BJ) single points of a neutral and its cation, with the neutral's Hartree–Fock orbitals and G0W0 levels, in PySCF (15 atoms): 177 s on 8 vCPUs (Intel Xeon)."]}